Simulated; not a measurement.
{"formula": "Ba6PtAu5", "space_group": "Cmmm", "property": "orbital make-up of the electronic states", "method": {"name": "r²SCAN, with Löwdin's projections of the states", "program": "our DFT code", "known_error": "In our tests on 61 crystals, our DFT code and VASP agreed within 0.05 eV on a centre and 1 point on a share nine times in ten, but another choice of orbitals often changes a share by 10 to 60% of itself, and typically moves a centre by 0.1 eV, or by 0.3 for an early metal's d and 0.7 for a metal's p."}, "notes": ["Our DFT code projects the states on free atoms' orbitals, made orthogonal by Löwdin's method, and our own script averages over energy, so counts and shares are approximate.", "A shell's centre is the mean energy of the middle 80% of its filled states, over all its element's atoms, and its marks are the means around their 10% and 90% points. Its count includes its share of the bonds, so a formally empty shell has one too.", "Energies are from the Fermi level, and states are counted down to −12 eV, or −17 for Ba 5p. A shell may have gaps between its marks, so its centre is a mean and needn't be a level. Weight in a distant band can pull a mark far out, and the centre too.", "Densities of states are of both spins, and are converged to about 5%, except beside narrow peaks and in dips. Those at the Fermi level are averaged over about 0.1 eV, so beside a steep edge they take in its tail.", "The rest of the states lies in shells that aren't named, such as most elements' outer s, or in no orbital, as between the atoms. Most metals' empty p shells aren't projected on, so their neighbours' counts and shares take in part of that weight.", "The empty d shell of Ba is projected on for the shares, and not for the counts.", "The d shell of Ba is wide enough to take in part of the neighbours' states, so its weight at the Fermi level can be too high.", "These states are calculated without spin–orbit coupling, which would split Au 5d, Ba 5p and Pt 5d."], "structure": {"cell": {"a": 5.594, "b": 16.784, "c": 7.916}, "sites": [["Ba", "4k", 0, 0, 0.2406], ["Ba", "8n", 0, 0.3376, 0.2471], ["Pt", "2b", 0.5, 0, 0], ["Au", "2c", 0.5, 0, 0.5], ["Au", "4i", 0, 0.1714, 0], ["Au", "4j", 0, 0.1665, 0.5]], "relaxed_in": "r²SCAN", "starting_structure": "a calculated one from the Alexandria database"}, "values": {"filled_shells": {"Ba 5p": {"electrons_per_atom": 6.0, "centre_eV": -14.29, "lower_mark_eV": -14.7, "upper_mark_eV": -13.9}, "Pt 5d": {"electrons_per_atom": 9.5, "centre_eV": -2.59, "lower_mark_eV": -2.9, "upper_mark_eV": -2.4}, "Au 5d": {"electrons_per_atom": 9.8, "centre_eV": -4.64, "lower_mark_eV": -5.0, "upper_mark_eV": -4.2}}, "states_at_the_fermi_level_per_eV_per_atom": 0.75, "mean_states_per_eV_per_atom_in_ranges_from_the_fermi_level": {"−1.5 to 0 eV": 0.28, "−0.3 to 0 eV": 0.59, "0 to 0.3 eV": 0.82, "0 to 1.5 eV": 0.8}, "shares_at_the_fermi_level_percent": {"Ba 5d": 64, "Au 5d": 3, "Pt 5d": 2, "the rest": 31}, "states_at_the_fermi_level_per_eV_per_atom_of_its_element": {"Ba 5d": 0.97, "Pt 5d": 0.14, "Au 5d": 0.05}}, "ground_state": {"method": "r²SCAN", "program": "our DFT code", "energy_above_hull_meV_per_atom": 32, "magnetic_order": "none"}, "notes_on_the_results": {"notes": ["Within 1.5 eV of the Fermi level the density of states, per eV and atom and averaged over about 0.1 eV, is highest (1.47) at the upper end of that range. Within 1.5 eV of the Fermi level it is lowest (0.011) at the lower end of that range."]}, "run_times": {"this_property": ["Our DFT code, r²SCAN single point with density of states, 2 runs (12 atoms, 245 k-points, 1,521-point k-mesh for the density of states): 62 to 69 s each on 16 vCPUs.", "Of these, the runs added for the analysis of the shells (methods run: r²SCAN) used 18 vCPU-minutes.", "Of these, the runs added for the analysis of the Fermi level (methods run: r²SCAN) used 17 vCPU-minutes.", "A calculation may also rest on runs that weren't added for it."]}}